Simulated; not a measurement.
{"material": "amorphous Y₆₅Zr₃₅ oxide", "family": "amorphous high-κ oxides", "design": {"base": "Zr", "second": "Y", "second_percent": 65, "third": null, "third_percent": 0, "fourth": null, "fourth_percent": 0, "nitrogen": 0}, "nominal_atomic_percent": {"O": 62.62, "Y": 24.3, "Zr": 13.08}, "method": "The learned potential PET-MAD-S 1.6 cooled 6 melts of about 99 atoms (starting temperature 3900 to 4500 K) at 85 to 890 K/ps, with its pressure corrected to DFT's, to 45% of their starting temperature, and then to 300 K in a few ps. r²SCAN+rVV10 then relaxed each glass's atoms and volume at 0 K. Springs kept the hot anions from pairing. So fast a quench leaves more disorder than a real glass has, and the composition may really crystallise or unmix. VASP then calculated the cells in r²SCAN+rVV10 at one k-point, without spin. A cell counts as relaxed if no force is over 0.15 eV/Å. A learned potential proposes how the ions follow a strain or a field, and directions in which it slides are pinned. That can leave one cell's modulus a fifth too high. The moduli are Voigt's averages, an upper bound. Neighbours are counted within 1.32 times the cation's usual distance to its three nearest anions, and their means are over the cations. The mean bond length averages each kind of bond's median. The formation energy is from the elements' crystals and molecules, whose runs had their own cutoff and k-meshes, with no correction. The electrons' responses are plain r²SCAN's. The spectrum is of independent electrons on a finer mesh, with the empty bands raised by HSE06's shift. Tauc's line is fitted where α is 30,000 to 200,000 per cm, and no gap is given where it ends well below the cells' lowest transitions. The index is at 633 nm, from ε∞ in a finite field, with that spectrum's dispersion.", "check_against_measurements": {"summary": "Against measurements on dense films and bulk glasses of oxides and oxynitrides, this method's mean error, and its root-mean-square error in a change, were: density 1% low and 5% (45 cases); Young's modulus 18% low and 21% (29 cases); index 1% high and 3% (34 cases); dielectric constant κ 3% low and 37% (76 cases); Tauc gap 13% low and 23% (31 cases, and 1 with no value). Over amorphous materials of all sorts, they were 1% high and 2% for 50 bond lengths, and 1% high and 13% for 53 coordination numbers. No formation energy or thermal conductivity was compared.", "properties": {"density": {"bar": "met", "least_change_taken_as_resolved": "12%"}, "Young's modulus": {"bar": "missed, with an error in a change of 21% (23% among films), against a bar of 11% and 64% for predicting no change", "least_change_taken_as_resolved": "26%"}, "refractive index": {"bar": "missed, with an error in a change of 4.1% among films, against a bar of 3.5% and 19% for predicting no change", "least_change_taken_as_resolved": "7%"}, "dielectric constant κ": {"bar": "missed, with an error in a change of 37% (45% among films), against a bar of 15% and 90% for predicting no change", "least_change_taken_as_resolved": "57%"}, "Tauc gap": {"bar": "missed, with an error in a change of 23%, against a bar of 9% and 39% for predicting no change", "least_change_taken_as_resolved": "26%"}, "mean bond length": {"bar": "missed, with an error in a change of 2.7% among films, against a bar of 2% and 22% for predicting no change", "least_change_taken_as_resolved": "4%"}, "mean coordination number": {"bar": "missed, with an error in a change of 13% (15% among films), against a bar of 10% and 69% for predicting no change", "least_change_taken_as_resolved": "17%"}}}, "known_limit": "In the comparison with measurements, five of nine films with much La or Zr had a calculated κ of 1.6 to 1.8 times the measured one, though two of LaLuO₃ had a third too little. So a rise in κ that comes from adding either may not be real.", "density_g_per_cm3": {"mean": 5.312, "standard_error": 0.032, "cells": 6}, "youngs_modulus_gpa": {"mean": 118.519, "standard_error": 4.418, "cells": 6}, "refractive_index": {"mean": 2.056, "standard_error": 0.004, "cells": 4}, "static_dielectric_constant": {"mean": 21.101, "standard_error": 0.196, "cells": 4}, "tauc_gap_ev": {"mean": 5.282, "standard_error": 0.036, "cells": 4}, "mean_coordination": {"mean": 6.365, "standard_error": 0.042, "cells": 6}, "mean_bond_length_angstrom": {"mean": 2.234, "standard_error": 0.003, "cells": 6}, "formation_energy_ev_per_atom": {"mean": -3.784, "standard_error": 0.009, "cells": 6}, "reuss_lower_bound_on_youngs_modulus_gpa": 104.224, "neighbours": {"O": {"Y": {"number": 2.527, "median_distance_angstrom": 2.297}, "Zr": {"number": 1.272, "median_distance_angstrom": 2.11}}, "Y": {"O": {"number": 6.528, "median_distance_angstrom": 2.297}}, "Zr": {"O": {"number": 6.064, "median_distance_angstrom": 2.11}}}, "spectrum": {"note": "Near and below the gap it includes the defect states that so fast a quench leaves.", "photon_energy_ev": [4.3, 4.8, 5.3, 5.8, 6.3, 6.8, 7.3, 7.8, 8.3], "epsilon_2": [0.0, 0.0, 0.042, 0.426, 1.483, 2.878, 3.948, 4.729, 5.215]}, "notes_on_the_results": {"remarks": ["2 of the 6 melts showed Bragg peaks at first, and ended amorphous only when cooled again, faster.", "HSE06's highest filled and lowest empty levels at Γ, which may be a defect's, lie 5.09, 5.30, 5.06, 5.02 eV apart in the cells. It puts the six levels on each side of the gap 1.10 eV further apart, on average, than r²SCAN does.", "Tauc's line is fitted to the cells' mean r²SCAN spectrum of independent electrons, raised by that much, where α is 30,000 to 200,000 cm⁻¹. α first reaches 10,000 cm⁻¹ at 5.45 eV and 100,000 cm⁻¹ at 6.05 eV.", "The cells' own indices are 2.067, 2.052, 2.057, 2.047, and those cells' mean density is 5.268 g/cm³."]}, "run_times": ["melt and quench on the learned potential PET-MAD-S 1.6 (with VASP's single points, to correct its pressure), 6 runs (99 atoms): 5,133 to 18,135 s each on 4 vCPUs (AMD EPYC, Intel Xeon).", "r²SCAN+rVV10 relaxation in VASP, 6 runs (99 atoms): 388 to 713 s each on 16 vCPUs (AMD EPYC, Intel Xeon).", "r²SCAN response to a field in VASP, 4 runs (99 atoms): 1,704 to 3,500 s each on 16 vCPUs (AMD EPYC, Intel Xeon).", "r²SCAN+rVV10 force constants in VASP, 4 runs (99 atoms): 581 to 774 s each on 16 vCPUs (AMD EPYC, Intel Xeon).", "r²SCAN+rVV10 elastic constants in VASP, 6 runs (99 atoms): 817 to 1,104 s each on 16 vCPUs (AMD EPYC, Intel Xeon).", "HSE06 levels in VASP, 4 runs (99 atoms): 223 to 623 s each on 16 vCPUs (AMD EPYC, Intel Xeon).", "r²SCAN optical spectrum in VASP, 4 runs (99 atoms): 487 to 1,360 s each on 16 vCPUs (AMD EPYC, Intel Xeon)."]}